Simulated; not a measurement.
{"formula": "ScTiGa2", "space_group": "P4/mmm", "property": "Bader charges", "method": {"name": "r²SCAN, with Bader's analysis of the density", "program": "our DFT code", "known_error": "In our tests on over 100 crystals, our DFT code's and VASP's mean charges of an element differed by 0.01 e in the median, and by about 0.3 e at most, in perchlorates, where our DFT code's match a calculation with all the electrons."}, "notes": ["A Bader charge is not an oxidation state: in a salt it's usually smaller, and in an alloy it also counts how the atoms share the space.", "Our own script averages the atoms' charges, and gives any maximum of the density on a bond between two like atoms of a non-metal or metalloid to those atoms.", "Electrons between the atoms, as in an electride, count as an atom's unless the density has a maximum there.", "The remaining notes are on the crystal's structure and ground state.", "r²SCAN can give a metal moments that are too large, or that the real one lacks, and can choose the wrong order."], "structure": {"cell": {"a": 4.094, "c": 4.1}, "sites": [["Sc", "1a", 0, 0, 0], ["Ti", "1c", 0.5, 0.5, 0], ["Ga", "2e", 0, 0.5, 0.5]], "relaxed_in": "r²SCAN", "starting_structure": "a calculated one from the Alexandria database"}, "values": {"mean_charges_e": {"Sc": 1.33, "Ti": 0.91, "Ga": -1.12}, "mean_basin_volumes_Å3": {"Sc": 11.5, "Ti": 13.4, "Ga": 21.9}}, "ground_state": {"method": "r²SCAN", "program": "our DFT code", "energy_above_hull_meV_per_atom": 48, "magnetic_order": "antiferromagnetic"}, "run_times": {"this_property": ["Our DFT code, r²SCAN single point with Bader charges (8 atoms, 648 k-points, spin-polarised): 70 s on 4 vCPUs (Intel Xeon)."]}}